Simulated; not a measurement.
{"material": "I4/mmm MoSi₂(001) on Im-3m Mo(100)", "family": "joints between two conductors", "design": {"substrate": "Mo", "film": "MoSi2", "fit": 1}, "method": "One abrupt interface between two stoichiometric slabs in vacuum, at 0 K, with the film strained to the substrate. Each crystal was relaxed beforehand in r²SCAN+rVV10 in VASP. The learned potential PET-MAD ranked its faces and endings, and with D3 chose the arrangement, and but for a ferromagnet set the film's thinning and inner displacements and each slab's far face, which DFT holds as they are. r²SCAN+rVV10 in our DFT code (PAW, 480 eV, dipole correction) relaxed up to 6 Å on each side of the interface, and the same atoms of each slab alone, for up to three pairs of endings. The values are those of the pair with the highest work of separation less what its two cuts cost in the potential.", "check_against_measurements": {"summary": "The works were compared with published values for 30 pairs. The 6 pairs of solid elements, whose values rest on estimated surface energies, were 0.27 J/m² off (root mean square), but the 24 of a metal on a carbide, nitride or boride, mostly measured as liquid drops and then raised by 28% (the median by which the solid metals' calculated surface energies exceed their liquids' measured surface tensions), were 1.3 J/m² too high on average, and their differences hardly beat predicting none (1.15 against 1.26 J/m²). The work functions of 41 faces, nearly all of elements, were 0.31 eV off, and 0.11 eV too low on average. Works between other compounds, and the distance, are unchecked. About a fifth of the library was added after this comparison: most of its magnets, ordered alloys and semimetals, every crystal of over 24 atoms, and those with Pr, Nd or a noble gas.", "properties": {"work of separation": {"bar": "missed, with an error in a change of 1.18 J/m², against a bar of 0.45 and 1.44 for predicting no change", "least_change_taken_as_resolved": "1.45 J/m²"}, "contact potential": {"bar": "missed, with an error in a change of 0.41 eV, against a bar of 0.30 and 0.82 for predicting no change", "least_change_taken_as_resolved": "0.45 eV"}}}, "warnings": ["Nothing tests whether the two crystals would react, or whether this interface could be grown. Other faces, endings or oxygen contents can give very different values."], "substrate": {"formula": "Mo", "space_group": "Im-3m", "lattice_lengths_A": [3.149, 3.149, 3.149], "face": "(100)", "cells_in_the_ending": 1, "outer_planes_before_relaxing": "Mo, Mo at 1.6 Å", "bare_work_function_eV": 3.88}, "film": {"formula": "MoSi2", "space_group": "I4/mmm", "lattice_lengths_A": [3.198, 3.198, 7.817], "face": "(001)", "cells_in_the_ending": 1, "outer_planes_before_relaxing": "Si, Mo at 1.3 Å, Si at 2.6 Å", "bare_work_function_eV": 4.57}, "fit": "1 cell of MoSi₂(001) on 1 of Mo(100), with [010] along [001], in 9.9 Å² and 17 atoms; the film is strained by −1.5% and −1.5% in the plane and +0.8% along its normal", "values": {"work_of_separation_J_per_m2": 5.67, "shortest_distance_across_A": 2.66, "contact_potential_eV": 0.69}, "standard_errors": {}, "definitions": {"work_of_separation_J_per_m2": "The energy to part the interface into two relaxed slabs, with the film still strained.", "shortest_distance_across_A": "The shortest distance between an atom of the substrate and one of the film.", "contact_potential_eV": "The film's work function less the substrate's, on the bare faces that join."}, "search": ["the learned potential PET-MAD, with D3's dispersion, relaxed 32 placings, and has a work of separation of 5.76 J/m² for this one", "MoSi₂ ends, before relaxing and in one cell of its face, in Si, Mo at 1.3 Å, Si at 2.6 Å"], "other_endings": [], "bonding": "shortest distance across 2.66 Å (Si–Mo, the film's atom first); contacts within 1.17 times their covalent radii and 0.7 Å of both atoms' shortest: Si–Mo 50.4 per nm² at 2.66–2.92 Å, Mo–Mo 10.1 per nm² at 2.89 Å", "structure": {"cell_A": [[3.149, 0.0, 0.0], [0.0, 3.149, 0.0], [0.0, 0.0, 35.84]], "symbols": "Mo Mo Mo Mo Mo Mo Mo Mo Si Mo Si Si Mo Si Si Mo Si", "substrate_atoms": 8, "positions_from_the_learned_potential_A": [[1.58, 1.58, 6.61], [0.0, 0.0, 7.96], [1.58, 1.58, 9.62], [0.0, 0.0, 11.15], [1.57, 1.57, 12.77], [0.0, 0.01, 14.28], [1.58, 1.58, 15.91], [0.0, 0.01, 17.38], [1.58, 1.59, 29.23], [0.0, 0.02, 27.96], [1.58, 1.59, 26.71], [0.0, 0.02, 25.4], [1.57, 1.59, 24.11], [3.15, 0.02, 22.81], [1.58, 1.59, 21.49], [0.0, 0.02, 20.24], [1.57, 1.59, 18.82]], "relaxed_positions_A": [[1.58, 1.58, 6.61], [0.0, 0.0, 7.96], [1.58, 1.58, 9.62], [0.0, 0.0, 11.15], [1.57, 1.58, 12.76], [0.0, 0.0, 14.27], [1.57, 1.58, 15.89], [0.0, 0.01, 17.36], [1.58, 1.59, 29.31], [0.01, 0.02, 28.04], [1.58, 1.59, 26.79], [0.0, 0.02, 25.48], [1.58, 1.59, 24.2], [3.15, 0.02, 22.87], [1.58, 1.59, 21.53], [0.0, 0.01, 20.25], [1.57, 1.58, 18.81]], "largest_force_eV_per_A": 0.019}, "run_times": ["structure search with the learned potential PET-MAD and D3 (17 atoms): 88 s on 16 vCPUs (AMD EPYC).", "r²SCAN+rVV10 relaxation of a slab in our DFT code, 3 runs (8 to 17 atoms): 21 to 32 s each on 16 vCPUs (AMD EPYC).", "r²SCAN+rVV10 single point of a slab in our DFT code, 3 runs (8 to 17 atoms): 7 to 20 s each on 16 vCPUs (AMD EPYC, Intel Xeon)."]}